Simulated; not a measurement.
{"formula": "MnC4H4O4·4H2O", "space_group": "P-1", "property": "refractive index and optical absorption", "method": {"name": "r²SCAN+U+rVV10 by independent particles, moved to HSE06's gap, without excitons, local fields, phonons or spin–orbit coupling", "program": "dft", "known_error": "We have no test on magnets, and in our tests on 54 other crystals with direct gaps over 1.2 eV, it missed the refractive index measured below the gap by 3% on average."}, "notes": ["In a magnet one shift for all transitions is crude, and those within an ion's own shell, which colour many such crystals, are missing. Local fields would lower the index and the absorption most for light polarised perpendicular to its chains.", "The onsets share the error of HSE06's gap. We have no test on such salts of divalent manganese, and in our tests on ten ionic halides without moments, to which it gave 4 to 6 eV, HSE06 was 1.1 to 2.6 eV narrower than the measured band gap.", "Coordinates of k are in the reciprocal axes of the conventional cell.", "The remaining notes are on the crystal's structure and ground state.", "In our tests on oxides of divalent Mn or Ni, the gap in r²SCAN with a U was mostly too narrow, by up to 1.8 eV.", "r²SCAN+U+rVV10 can choose the wrong magnetic order, or give one to a crystal that really has none."], "caution": "The crystal's structure or ground state is in some doubt; see the notes after the results.", "structure": {"cell": {"a": 5.212, "b": 5.298, "c": 7.781, "alpha": 84.19, "beta": 76.22, "gamma": 78.66}, "sites": [["Mn", "1a", 0, 0, 0], ["H", "2i", 0.1312, 0.3205, 0.3484], ["H", "2i", 0.1525, 0.4389, 0.6504], ["H", "2i", 0.2019, 0.4496, 0.058], ["H", "2i", 0.2725, 0.8396, 0.6414], ["H", "2i", 0.4299, 0.259, 0.9465], ["H", "2i", 0.442, 0.9974, 0.7102], ["C", "2i", 0.0309, 0.5083, 0.4002], ["C", "2i", 0.2109, 0.6978, 0.3154], ["O", "2i", 0.2351, 0.2872, -0.0006], ["O", "2i", 0.2515, 0.7276, 0.1452], ["O", "2i", 0.3006, 0.8919, 0.7518], ["O", "2i", 0.3162, 0.8138, 0.4039]], "relaxed_in": "r²SCAN+U+rVV10 (U = 1.7 eV on Mn)", "starting_structure": "a measured one from the Crystallography Open Database"}, "values": {"refractive_index_at_long_wavelengths": 1.58, "electronic_permittivity": 2.5, "refractive_index_at_589_nm": 1.59, "refractive_index_at_589_nm_by_polarisation": {"at 50° from b": 1.51, "at 53° from b": 1.6, "at 28° from c": 1.67}, "birefringence_at_long_wavelengths": 0.158, "birefringence_at_589_nm": 0.167, "abbe_number": 60, "onset_of_direct_absorption_at_1_per_μm_eV": 5.69, "onset_above_band_gap_eV": 0.35, "onset_of_direct_absorption_at_10_per_μm_eV": 5.98, "direct_absorption_at_589_nm_per_μm": 0, "efficiency_of_an_ideal_solar_cell_0.5_μm_thick_by_direct_absorption_percent": 0.0}, "ground_state": {"method": "r²SCAN+U+rVV10", "program": "dft", "energy_above_hull_meV_per_atom": 51, "magnetic_order": "ferromagnetic", "kind_of_order_is_decided_in_this_method": false}, "notes_on_the_results": {"notes": ["Every transition is moved up by 1.23 eV, which makes the least direct gap 5.69 eV, as in HSE06. The band gap in HSE06 is 5.34 eV, and without a phonon or the flip of a spin nothing is absorbed between the two.", "The transition across r²SCAN+U+rVV10's least direct gap, at a point near k = (0.08, 0.52, 0.28), is weak: its Kane energy 2|p|²/m is 0.18 eV, as a mean over polarisations. The first transition at that point whose mean Kane energy is 1 eV or more lies 2.60 eV higher.", "Some polarisation reaches 1 per μm at 5.69 eV, and at 6.14 eV all of them do, a spread of 0.44 eV. The first polarisation lies at 27° from c and the last at 35° from b, 89° apart.", "Up to 13 eV, the mean ε₂, smoothed, has peaks of 0.60 at 6.1 eV, 1.9 at 8.3 eV and 1.6 at 10.3 eV.", "The remaining notes are on the crystal's structure and ground state.", "Its volume ends 5% smaller than in the measured structure from which it began. The calculation leaves out thermal and zero-point expansion.", "The magnetic order is undecided, since the lowest states are too close to rank with confidence."]}, "run_times": {"this_property": ["HSE06 single point with band energies (25 atoms, 32 k-points, bands at 6 k-points, spin-polarised): 40 s on 16 vCPUs (AMD EPYC).", "r²SCAN+U+rVV10 single point with independent-particle optics, 2 runs (25 atoms, 196 k-points, spin-polarised): 44 s (1 k-point for the optics, 42 empty bands) and 6.9 min (60 empty bands) on 16 vCPUs (AMD EPYC).", "Together these used 2.2 vCPU-hours."]}}